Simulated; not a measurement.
{"formula": "Tl6IBr5", "space_group": "C2/m", "property": "spin–orbit splittings at the band edges", "method": {"name": "r²SCAN with spin–orbit coupling", "program": "dft", "known_error": "In our tests on 11 semiconductors with no atom heavier than tellurium, r²SCAN's split-off energies were typically 5% under the measured ones (in Carrier and Wei, arXiv:cond-mat/0403409), while its gaps are usually too narrow, and its spin splittings have had only one test against measurement (Sakano et al., arXiv:1205.3005)."}, "notes": ["The bands, and so the gap, were made self-consistent with spin–orbit coupling, with no atom moved.", "The crystal has an inversion, which with time reversal keeps every level twofold, so no band's spins are split.", "Coordinates of k are in the reciprocal axes of the conventional cell.", "The remaining notes are on the crystal's structure and ground state.", "Without spin–orbit coupling, the gap in r²SCAN+rVV10 of a halide of Tl or Pb is typically about 10% too narrow.", "With spin–orbit coupling a gap in r²SCAN+rVV10 is usually too narrow, so it needn't be nearer the real one than the gap without."], "structure": {"cell": {"a": 8.103, "b": 14.234, "c": 8.158, "beta": 109.99}, "sites": [["Tl", "4i", 0.2649, 0, 0.7508], ["Tl", "8j", 0.2397, 0.3274, 0.7404], ["I", "2a", 0, 0, 0], ["Br", "2d", 0, 0.5, 0.5], ["Br", "4g", 0, 0.3275, 0], ["Br", "4h", 0, 0.1566, 0.5]], "relaxed_in": "r²SCAN+rVV10", "starting_structure": "a calculated one from the Alexandria database"}, "values": {"r²SCAN_gap_without_the_coupling_eV": 2.34, "r²SCAN_gap_with_the_coupling_eV": 2.06, "valence_top_at": "zone-boundary point k = (0.5, 0.5, −0.5)", "conduction_bottom_at": "zone-boundary point k = (0, 1, 0)", "valence_spin_splitting_meV": 0, "valence_spin_splitting_coefficient_α_eV_Å": 0, "conduction_spin_splitting_meV": 0, "conduction_spin_splitting_coefficient_α_eV_Å": 0}, "ground_state": {"method": "r²SCAN+rVV10", "program": "dft", "energy_above_hull_meV_per_atom": 34, "magnetic_order": "none"}, "notes_on_the_results": {"notes": ["Without the coupling, neither edge is a threefold level that lies clear of the other bands, so no split-off energy is given."]}, "run_times": {"this_property": ["r²SCAN single point, 2 runs (12 atoms): 18 s (3×3×3 k-mesh) and 40 s (100 k-points) on 4 vCPUs (Intel Xeon).", "r²SCAN single point with band energies, 2 runs (12 atoms, 3×3×3 k-mesh): 6 s (bands at 75 k-points) and 6 s (bands at 37 k-points) on 16 vCPUs (AMD EPYC).", "r²SCAN+SOC single point with band energies (12 atoms, 3×3×3 k-mesh, with a search for the band edges over many further k-points): 10 s on 16 vCPUs (AMD EPYC).", "Together these used 9.7 vCPU-minutes."]}}